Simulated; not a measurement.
{"formula": "Ga2O3", "space_group": "C2/m", "property": "the elastic constants, and the bulk, shear and Young's moduli", "method": {"name": "small strains, starting from the crystal as relaxed in r²SCAN+rVV10", "program": "our DFT code", "run_in": "r²SCAN+rVV10", "as_run": ["Our DFT code strained the relaxed crystal, in r²SCAN+rVV10."], "in_general": "The cell is strained slightly along each independent direction, its atoms are relaxed, and the elastic constants are read from the stresses, in the ground state's own method and magnetic order. The moduli are Hill's means for a dense polycrystal at 0 K. They say how a perfect crystal gives at first, and nothing of when it yields or breaks. Our DFT code, VASP or ABINIT gives the forces and stresses, and our own scripts fit the constants to them. Outside our DFT code they also relax the atoms, and they correct VASP's stress for its cutoff."}, "notes": ["Our DFT code strained the relaxed crystal, in r²SCAN+rVV10."], "values": {"bulk_modulus_in_GPa": 186, "shear_modulus_in_GPa": 80, "Young's_modulus_in_GPa": 210}, "structure": {"cell": {"a": 12.205, "b": 3.033, "c": 5.797, "beta": 103.82}, "sites": [["Ga", "4i", 0.0909, 0, 0.295], ["Ga", "4i", 0.3411, 0, 0.1858], ["O", "4i", 0.1655, 0, 0.6091], ["O", "4i", 0.173, 0, 0.0625], ["O", "4i", 0.4964, 0, 0.7555]], "relaxed_in": "r²SCAN+rVV10", "starting_structure": "a measured one from the Crystallography Open Database"}, "notes_on_the_results": {"notes": ["Elastic constants in GPa (atoms relaxed under strains of about 1%, x along a and y in the plane of a and b): C₁₁ = 246, C₁₂ = 127, C₁₃ = 143, C₂₂ = 359, C₂₃ = 88.8, C₃₃ = 359, C₄₄ = 57.5, C₅₅ = 73.5, C₆₆ = 98.9, C₁₅ = −20.4, C₂₅ = 12.4, C₃₅ = 9.2, C₄₆ = 20.1.", "A polycrystal, by Hill's mean: bulk modulus 186 GPa, shear modulus 79.9 GPa, Young's modulus 210 GPa, Poisson's ratio 0.31."]}, "run_times": {"this_calculation": ["Our DFT code, r²SCAN+rVV10 relaxation in a fixed cell for the elastic constants, 9 runs (10 atoms, 200 k-points): from 19 s to 60 s (both of those: 6 steps) on 16 vCPUs, summing to 5.4 min."]}}